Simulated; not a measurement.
{"material": "amorphous Ge₃₈Se₃₄S₂₈", "family": "infrared chalcogenide glasses", "design": {"base": "Se", "second": "Ge", "second_percent": 38, "third": "S", "third_percent": 28, "fourth": null, "fourth_percent": 0}, "nominal_atomic_percent": {"Ge": 38.0, "S": 28.0, "Se": 34.0}, "method": "A learned potential (a NEP) cooled 6 melts of about 100 atoms (starting temperature 1200 K) at 0.7 K/ps, under 0.3 GPa, and another, PET-MAD, annealed them. r²SCAN+rVV10 then relaxed each glass's atoms and volume at 0 K. The melts were cooled under a load, which was chosen to bring six trial glasses near their measured densities. So fast a quench leaves more disorder than a real glass has, and the composition may really crystallise or unmix. VASP then calculated the cells in r²SCAN+rVV10 at one k-point, without spin. A cell counts as relaxed if no force is over 0.15 eV/Å. A learned potential proposes how the ions follow a strain or a field, and directions in which it slides are pinned. That can leave one cell's modulus a fifth too high. The moduli are Voigt's averages, an upper bound. Neighbours are counted within 0.4 Å of the sum of their covalent radii but not across four-membered rings, and their means are over the atoms. The mean bond length averages each kind of bond's median. The formation energy is from the elements' crystals and molecules, whose runs had their own cutoff and k-meshes, with no correction. The electrons' responses are plain r²SCAN's. The spectrum is of independent electrons on a finer mesh, with the empty bands raised by HSE06's shift. Tauc's line is fitted where α is 100,000 to 400,000 per cm. The index is at 1550 nm, from that spectrum alone. The index leaves out the defects' absorption, below the Tauc gap or under 0.25 eV in r²SCAN. A nearly gapless cell's index can be a fifth from the others'.", "check_against_measurements": {"summary": "Against measurements on chalcogenide films and glasses, this method's mean error, and its root-mean-square error in a change, were: density 3% low and 4% (32 cases, and 1 with no value); Young's modulus 14% low and 20% (32 cases); index 7% high and 11% (18 cases); dielectric constant κ 4% high and 24% (8 cases, and 2 with no value); Tauc gap 22% low and 29% (27 cases). Over amorphous materials of all sorts, they were 1% high and 2% for 50 bond lengths, and 1% high and 13% for 53 coordination numbers. Between like materials the Tauc gap did no better than predicting no change. There were too few cases to judge dielectric constant κ. No formation energy or thermal conductivity was compared.", "properties": {"density": {"bar": "met", "least_change_taken_as_resolved": "10%"}, "Young's modulus": {"bar": "missed, with an error in a change of 20%, against a bar of 13% and 44% for predicting no change", "least_change_taken_as_resolved": "22%"}, "refractive index": {"bar": "missed, with an error in a change of 11%, against a bar of 3.5% and 22% for predicting no change", "least_change_taken_as_resolved": "13%"}, "mean bond length": {"bar": "missed, with an error in a change of 2.7% among films, against a bar of 2% and 22% for predicting no change", "least_change_taken_as_resolved": "4%"}, "mean coordination number": {"bar": "missed, with an error in a change of 13% (15% among films), against a bar of 10% and 69% for predicting no change", "least_change_taken_as_resolved": "17%"}}, "failed": {"Tauc gap, between like materials": "an error in a change of 29%, against a bar of 9% and 24% for predicting no change"}}, "remarks": ["Tauc's line is fitted to the cells' mean r²SCAN spectrum of independent electrons, raised by that much, where α is 100,000 to 400,000 cm⁻¹."], "density_g_per_cm3": {"mean": 3.774, "standard_error": 0.03, "cells": 6}, "youngs_modulus_gpa": {"mean": 21.802, "standard_error": 1.417, "cells": 6}, "refractive_index": {"mean": 2.497, "standard_error": 0.03, "cells": 4}, "static_dielectric_constant": {"mean": 9.635, "standard_error": 0.284, "cells": 4}, "tauc_gap_ev": {"mean": 1.676, "standard_error": 0.085, "cells": 4}, "mean_coordination": {"mean": 2.713, "standard_error": 0.02, "cells": 6}, "mean_bond_length_angstrom": {"mean": 2.333, "standard_error": 0.002, "cells": 6}, "formation_energy_ev_per_atom": {"mean": -0.222, "standard_error": 0.003, "cells": 6}, "reuss_lower_bound_on_youngs_modulus_gpa": 18.857, "neighbours": {"Ge": {"Ge": {"number": 0.246, "median_distance_angstrom": 2.557}, "S": {"number": 1.544, "median_distance_angstrom": 2.248}, "Se": {"number": 1.904, "median_distance_angstrom": 2.388}}, "S": {"Ge": {"number": 2.095, "median_distance_angstrom": 2.248}}, "Se": {"Ge": {"number": 2.127, "median_distance_angstrom": 2.388}}}, "spectrum": {"note": "Near and below the gap it includes the defect states that so fast a quench leaves.", "photon_energy_ev": [0.7, 1.2, 1.7, 2.2, 2.7, 3.2, 3.7, 4.2, 4.7], "epsilon_2": [0.0, 0.0, 0.179, 1.252, 2.425, 3.853, 5.126, 5.803, 6.547]}, "notes_on_the_results": {"remarks": ["HSE06's highest filled and lowest empty levels at Γ, which may be a defect's, lie 1.62, 2.12, 1.73, 1.90 eV apart in the cells. It puts the six levels on each side of the gap 0.54 eV further apart, on average, than r²SCAN does.", "The cells' own indices are 2.531, 2.412, 2.550, 2.493, and those cells' mean density is 3.790 g/cm³."]}, "run_times": ["melt and quench on a learned NEP in LAMMPS, and an anneal on PET-MAD-S 1.6, 6 runs (100 atoms): 1,368 to 1,488 s each on 4 vCPUs (AMD EPYC).", "r²SCAN+rVV10 relaxation in VASP, 6 runs (100 atoms): 388 to 2,645 s each on 16 vCPUs (AMD EPYC, Intel Xeon).", "r²SCAN response to a field in VASP, 4 runs (100 atoms): 1,092 to 2,099 s each on 16 vCPUs (AMD EPYC, Intel Xeon).", "r²SCAN+rVV10 force constants in VASP, 4 runs (100 atoms): 456 to 699 s each on 16 vCPUs (AMD EPYC, Intel Xeon).", "r²SCAN+rVV10 elastic constants in VASP, 6 runs (100 atoms): 673 to 1,601 s each on 16 vCPUs (AMD EPYC, Intel Xeon).", "HSE06 levels in VASP, 4 runs (100 atoms): 160 to 246 s each on 16 vCPUs (AMD EPYC, Intel Xeon).", "r²SCAN optical spectrum in VASP, 4 runs (100 atoms): 469 to 802 s each on 16 vCPUs (AMD EPYC, Intel Xeon)."]}